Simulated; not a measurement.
{"fragment": "Rh(CH3C(O)CHC(CH2)O)(acac)", "formula": "RhC10H13O4", "abbreviations": {"acac": "acetylacetonate, C5H7O2"}, "face": "Rh(100)", "about": "Part of a network of reactions for the thermal atomic layer deposition of Rh on itself. The slab was cut from the crystal at rev-vdW-DF2's lattice (a = 3.811 Å), and is 7.6 Å thick, with its lowest 60% of atoms held. In rev-vdW-DF2 its surface energy is 14% above that of the lowest face that was tried, (111). In rev-vdW-DF2's tests of this slab with Cl, CO and an adatom, a finer k-mesh than the energies' moved an energy of adsorption by up to 0.01 eV (0.6%), a wider cell (where the site was the same) by 0.007 eV (0.4%), and more held layers by 0.02 eV (1.1%), where the percentages are of those energies' mean size.", "method": "Plane-wave PAW DFT. rev-vdW-DF2 made the structures and vibrations, from starts that learned potentials proposed, and r²SCAN+rVV10, optB88-vdW and RPBE are single points on those structures. optB88-vdW is close kin to rev-vdW-DF2, so their agreement shows little, and RPBE has no dispersion, so it binds large fragments too weakly. A star marks what is adsorbed. Each fragment is alone in its cell on a clean face, where a film that grows is crowded and rough. Energies are electronic, with no zero-point energy unless they say so. The slab is Rh125, with its lowest 75 atoms held, in a cell of 1.82 nm² by 25 Å, with a dipole correction. Its k-mesh is 2×2 shifted for structures and 3×3 shifted for energies, which are extrapolated from a Gaussian smearing of 0.2 eV. Each energy had a search for lower electronic states. rev-vdW-DF2's also tested for a magnet, and the other methods have spin only where it found one. Free molecules and solids were relaxed in rev-vdW-DF2 too, in cells and meshes of their own, and each method has one cutoff for them and the slab. Atoms count as bonded within 1.22 times the sum of their covalent radii plus 0.1 Å, and hollows of different stacking aren't told apart. Wavenumbers are with the slab held still, so by the reduced mass the stretch of a bond to one of its atoms is too low, by up to about half where that atom is much the lighter.", "search": "The learned potential PET-MAD relaxed 112 starts, which were made by docking it at random sites. It then tried 96 changes to the lowest. Another learned potential relaxed 144 more starts. DFT relaxed 4 of the proposed structures.", "known_errors": ["Against 9 binding energies of H, O and small molecules on Ru, Rh and Ir, derived from measurements, the mean absolute error was 0.33 eV (29% of the mean size) in rev-vdW-DF2, 0.49 (43%) in r²SCAN+rVV10, 0.33 (29%) in optB88-vdW and 0.29 (25%) in RPBE. In rev-vdW-DF2, all of them were too strong. RPBE's error is mostly that of NH₃ and two alkanes, which it binds too weakly or not at all. In rev-vdW-DF2, 7 differences between them of over 0.2 eV (0.61 on average) were 25% off, and 100% had the right sign. So rev-vdW-DF2 missed our pass mark (0.2 eV and 25%, with differences under 50% off and 85% right in sign). Trends between faces are barely tested. No measured case had a halogen, a precursor or a large ligand, or was on Mo or a compound.", "In all 26 whole reactions that were checked against tabulated enthalpies (of metal halides, carbonyls and RuO₄), all four methods put the way from the gaseous precursor to the film too far uphill, by a mean 1.6 to 1.9 eV a molecule (47% to 57% of the mean size). Their spread doesn't show this error, and how it's shared among the steps is unknown.", "A random 75 early fragments were searched again, about three times as hard and from another seed. In rev-vdW-DF2 that found a state over 0.1 eV lower (3% of a mean formation energy) in 6 of them, by at most 0.8 eV. The larger ones among them had had about 50 to 65 starts on PET-MAD, where later ones have 112."], "first_starts_that_became_something_else_on_PET-MAD": {"Rh(CH3C(O)CC(CH2)O)(acac)* + H*": 5, "Rh(CH3C(O)CHC(CH2)O)(CH3C(O)CC(CH3)O)* + H*": 3, "Rh(CH3C(O)CHC(CH3)(O)CH2C(O)CHC(CH3)O)*": 1, "Rh(CH3C(O)CHC(CH)O)(acac)* + H*": 1, "others": 3}, "formation_energy_eV": {"reaction": "Rh(solid) + 10 CH4(g) + 4 H2O(g) → Rh(CH3C(O)CHC(CH2)O)(acac)* + 17.5 H2(g)", "rev-vdW-DF2": 8.51, "r²SCAN+rVV10": 9.06, "optB88-vdW": 8.12, "RPBE": 13.55, "range": "5.43 eV, 55% of their mean size (0.94 eV without RPBE)", "signs": "agree"}, "in_rev-vdW-DF2": {"bonded": "Rh to 1 Rh; C to 1 Rh (×4); C to 2 Rh; O to 1 Rh", "bonds_to_the_slab_Å": {"Rh1–Rh(s)": [2.5], "C2–Rh(s)": [2.12], "C7–Rh(s)": [2.19], "C19–Rh(s)": [2.22], "C21–Rh(s)": [2.35, 2.44], "C23–Rh(s)": [2.14], "O28–Rh(s)": [2.18]}, "own_bonds_Å": {"C2–C5": 1.45, "Rh1–O6": 2.0, "C5–O6": 1.29, "C5–C7": 1.47, "C7–C9": 1.44, "C9–C10": 1.5, "Rh1–O14": 2.0, "C9–O14": 1.28, "C15–C19": 1.51, "Rh1–O20": 1.97, "C19–O20": 1.31, "C19–C21": 1.47, "C21–C23": 1.45, "C23–C24": 1.51, "Rh1–O28": 2.02, "C23–O28": 1.36}, "bader_charge_e": -0.5, "bader_charges_e": {"Rh1": 0.95, "C2": -0.12, "C5": 0.73, "O6": -1.06, "C7": -0.12, "C9": 0.74, "C10": 0.01, "O14": -1.06, "C15": 0.02, "C19": 0.63, "O20": -1.01, "C21": -0.13, "C23": 0.51, "C24": 0.03, "O28": -1.0}, "work_function_eV": {"clean": 5.37, "with_it": 4.62}, "d_band_centre_of_the_bonded_atoms_when_clean_eV": -1.69, "largest_move_of_a_slab_atom_Å": 0.11, "wavenumbers_cm-1": "48 55 67 100 104 138 150 157 165 176 181 209 218 225 236 245 250 272 281 294 317 324 340 385 408 416 439 451 463 517 547 581 617 644 662 667 697 802 827 846 877 897 928 931 960 980 981 991 994 999 1014 1106 1157 1163 1223 1234 1301 1334 1336 1340 1373 1379 1388 1389 1400 1404 1411 1412 1416 1425 1451 2888 2900 2911 2952 2954 2968 2973 2982 2995 3004 3021 3030 3063", "poses_and_their_eV_above_it_on_the_structures_mesh": [["Rh to 1 Rh; C to 1 Rh (×4); C to 2 Rh; O to 1 Rh", 0.0], ["Rh to 1 Rh; C to 1 Rh (×7); O to 1 Rh (×3)", 0.09], ["Rh to 2 Rh; C to 1 Rh (×6); O to 1 Rh (×2); C to 2 Rh", 0.1]], "structure_Å": "Rh1 0.00 0.00 2.46; C2 3.27 2.64 2.21; H3 3.43 3.70 2.47; H4 4.05 1.97 2.60; C5 1.92 2.14 2.40; O6 1.76 0.91 2.76; C7 0.81 3.08 2.21; H8 1.12 4.14 2.28; C9 -0.55 2.84 2.62; C10 -1.39 3.98 3.09; H11 -1.20 4.13 4.17; H12 -2.46 3.76 2.96; H13 -1.14 4.92 2.57; O14 -1.06 1.67 2.73; C15 1.31 -4.01 2.89; H16 2.38 -3.87 2.70; H17 1.00 -4.98 2.46; H18 1.15 -4.04 3.98; C19 0.52 -2.86 2.31; O20 0.99 -1.69 2.67; C21 -0.90 -3.10 2.03; H22 -1.18 -4.14 2.22; C23 -2.02 -2.17 2.12; C24 -3.25 -2.58 2.90; H25 -4.12 -2.00 2.56; H26 -3.46 -3.65 2.81; H27 -3.09 -2.33 3.97; O28 -1.82 -0.82 2.12; Rh(s) 0.53 -0.07 0.01; Rh(s) 3.27 2.60 0.09; Rh(s) 0.55 2.64 0.08; Rh(s) 0.56 -2.84 0.10; Rh(s) -2.18 -2.81 0.08; Rh(s) -2.20 -0.10 0.10"}, "run_times": ["a search for a fragment's poses with the learned potential PET-MAD (153 atoms): 2,748 s on 16 vCPUs (Intel Xeon).", "relaxations with a learned potential, and not DFT (153 atoms): 32 s on one shared H100.", "rev-vdW-DF2 relaxation of a slab, 5 runs (125 to 153 atoms): 209 to 1,552 s each on 16 vCPUs (AMD EPYC, Intel Xeon).", "a run of the DFT code that needed more memory, 3 runs (125 to 153 atoms): 518 to 912 s each on 16 vCPUs (Intel Xeon).", "rev-vdW-DF2 single point on a slab, with a search for lower electronic states, 3 runs (125 to 153 atoms): 569 to 1,073 s each on 32 vCPUs (AMD EPYC, Intel Xeon).", "r²SCAN+rVV10 single point on a slab, with a search for lower electronic states, 2 runs (125 to 153 atoms): 473 to 561 s each on 16 vCPUs (AMD EPYC, Intel Xeon).", "optB88-vdW single point on a slab, with a search for lower electronic states, 2 runs (125 to 153 atoms): 151 to 535 s each on 16 vCPUs (AMD EPYC, Intel Xeon).", "RPBE single point on a slab, with a search for lower electronic states, 2 runs (125 to 153 atoms): 176 to 285 s each on 16 vCPUs (AMD EPYC, Intel Xeon).", "rev-vdW-DF2 single point on a slab, with a search for lower electronic states (125 atoms): 210 s on 16 vCPUs (Intel Xeon).", "rev-vdW-DF2 force constants of an adsorbate by finite differences in the DFT code, 5 runs (153 atoms): 1,712 to 2,437 s each on 16 vCPUs (AMD EPYC, Intel Xeon)."]}